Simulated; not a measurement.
{"formula": "Ti6RhC4", "space_group": "Cmcm", "property": "electric field gradients and quadrupole couplings", "method": {"name": "r²SCAN", "program": "dft", "known_error": "In our tests on 74 crystals, 83 quadrupole couplings of various elements lay typically 10% from the measured ones, and within 25% four times in five, though small ones can be far off."}, "notes": ["The gradients are for atoms at rest. Vzz is the tensor's principal value of largest size. A coupling is the size of eQVzz/h, for the isotope's tabulated quadrupole moment Q (Stone, IAEA, INDC(NDS)-0833, 2021). A site's number counts its element's sites in the structure's order."], "caution": "Some of these results are doubtful; see the notes after them.", "structure": {"cell": {"a": 3.075, "b": 10.321, "c": 16.44}, "sites": [["Ti", "4a", 0, 0, 0], ["Ti", "4c", 0, 0.1533, 0.25], ["Ti", "8f", 0, 0.2758, 0.5772], ["Ti", "8f", 0, 0.4598, 0.1487], ["Rh", "4c", 0, 0.8389, 0.25], ["C", "8f", 0, 0.0915, 0.1218], ["C", "8f", 0, 0.3614, 0.0392]], "relaxed_in": "r²SCAN", "starting_structure": "a calculated one from the Alexandria database"}, "values": {"sites": {"Ti1": {"Vzz_1e21_V_per_m2": -0.89, "asymmetry": 0.92, "Vzz_axis": "at 70° to its shortest bond (to C)", "isotope": "49Ti", "quadrupole_coupling_size_MHz": 5.34, "highest_NQR_line_MHz": 1.04}, "Ti2": {"Vzz_1e21_V_per_m2": -5.19, "asymmetry": 0.06, "Vzz_axis": "along c", "isotope": "49Ti", "quadrupole_coupling_size_MHz": 31.0, "highest_NQR_line_MHz": 6.63}, "Ti3": {"Vzz_1e21_V_per_m2": 3.07, "asymmetry": 0.04, "Vzz_axis": "towards a neighbouring C", "isotope": "49Ti", "quadrupole_coupling_size_MHz": 18.3, "highest_NQR_line_MHz": 3.93}, "Ti4": {"Vzz_1e21_V_per_m2": 0.76, "asymmetry": 0.43, "Vzz_axis": "at 29° to its shortest bond (to C)", "isotope": "49Ti", "quadrupole_coupling_size_MHz": 4.51, "highest_NQR_line_MHz": 0.949}, "Rh": {"Vzz_1e21_V_per_m2": -10.8, "asymmetry": 0.19}, "C1": {"Vzz_1e21_V_per_m2": 0.51, "asymmetry": 0.54}, "C2": {"Vzz_1e21_V_per_m2": -0.67, "asymmetry": 0.22}}}, "ground_state": {"method": "r²SCAN", "program": "dft", "energy_above_hull_meV_per_atom": 39, "magnetic_order": "none"}, "notes_on_the_results": {"notes": ["At Rh, C1 and C2, a coarser mesh of k-points may change the gradient by up to a quarter, or by 0.04 × 10²¹ V/m² where it is small.", "Where the asymmetry is near 1, Vzz's sign and axis say little."]}, "run_times": {"this_property": ["r²SCAN single point with electric field gradients, 2 runs (22 atoms): 20 s (441 k-points) and 34 s (768 k-points) on 16 vCPUs (Intel Xeon)."]}}